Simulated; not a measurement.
{"formula": "LaBrCl2", "space_group": "P2_1/m", "property": "orbital make-up of the electronic states", "method": {"name": "r²SCAN+rVV10, with Löwdin's projections of the states", "program": "our DFT code", "known_error": "In our tests on 61 crystals, our DFT code and VASP agreed within 0.05 eV on a centre and 1 point on a share nine times in ten, but another choice of orbitals often changes a share by 10 to 60% of itself, and typically moves a centre by 0.1 eV, or by 0.3 for an early metal's d and 0.7 for a metal's p."}, "notes": ["Our DFT code projects the states on free atoms' orbitals, made orthogonal by Löwdin's method, and our own script averages over energy, so counts and shares are approximate.", "A shell's centre is the mean energy of the middle 80% of its filled states, over all its element's atoms, and its marks are the means around their 10% and 90% points. Its count includes its share of the bonds, so a formally empty shell has one too.", "Energies are from the valence-band top, and states are counted down to −12 eV, or −17 for La 5d, Br 4p and Cl 3p. A shell may have gaps between its marks, so its centre is a mean and needn't be a level. Weight in a distant band can pull a mark far out, and the centre too.", "The shares of the highest filled and the lowest empty state are means over any states that are degenerate with them. Those within 0.3 eV can differ, since a flatter band nearby can outweigh that state.", "The rest of the states lies in shells that aren't named, such as most elements' outer s, or in no orbital, as between the atoms. Most metals' empty p shells aren't projected on, so their neighbours' counts and shares take in part of that weight.", "The d shell of La is wide enough to take in part of the neighbours' states, so its weight in the filled states can be too high.", "The f shell of La is empty in the free atom, so its count is mixed in from other states, and its weight in the filled states depends much on the projection.", "r²SCAN puts the empty f levels of La too low, so their share of the lowest empty states can be too high.", "These states are calculated without spin–orbit coupling, which would split Br 4p.", "The remaining notes are on the crystal's structure and ground state.", "The gap of a halide in r²SCAN+rVV10 is typically 25 to 35% too narrow, by our tests."], "structure": {"cell": {"a": 7.367, "b": 4.414, "c": 7.659, "beta": 117.27}, "sites": [["La", "2e", 0.1694, 0.25, 0.3351], ["Br", "2e", 0.7791, 0.25, 0.9233], ["Cl", "2e", 0.1052, 0.25, 0.6884], ["Cl", "2e", 0.5968, 0.25, 0.4019]], "relaxed_in": "r²SCAN+rVV10", "starting_structure": "a calculated one from the Open Quantum Materials Database"}, "values": {"filled_shells": {"La 5d": {"electrons_per_atom": 1.6, "centre_eV": null, "lower_mark_eV": null, "upper_mark_eV": -0.9}, "La 4f": {"electrons_per_atom": 0.2, "centre_eV": -1.39, "lower_mark_eV": -2.6, "upper_mark_eV": -0.4}, "Br 4p": {"electrons_per_atom": 5.4, "centre_eV": -1.13, "lower_mark_eV": -2.7, "upper_mark_eV": -0.2}, "Cl 3p": {"electrons_per_atom": 5.4, "centre_eV": -1.94, "lower_mark_eV": -3.2, "upper_mark_eV": -0.7}}, "shares_within_0.3_eV_of_the_valence_band_top_percent": {"Br 4p": 71, "Cl 3p": 25, "La 5d": 2, "La 4f": 1, "the rest": 1}, "shares_within_0.3_eV_of_the_conduction_band_bottom_percent": {"La 4f": 96, "La 5d": 3, "Cl 3p": 1, "the rest": 1}, "shares_of_the_highest_filled_state_percent": {"Br 4p": 67, "Cl 3p": 30, "La 5d": 2, "the rest": 1}, "shares_of_the_lowest_empty_state_percent": {"La 4f": 98, "the rest": 2}}, "ground_state": {"method": "r²SCAN+rVV10", "program": "our DFT code", "energy_above_hull_meV_per_atom": 0, "magnetic_order": "none"}, "notes_on_the_results": {"notes": ["Part of La 5d lies far down, among the s bands, which pull its lower mark down to −13.7 eV, and can pull its centre too, which comes out at −3.68 eV, so neither is given as a value."]}, "run_times": {"this_property": ["Our DFT code, r²SCAN+rVV10 single point with density of states (8 atoms, 96 k-points, 936-point k-mesh for the density of states): 31 s on 16 vCPUs (Intel Xeon)."]}}